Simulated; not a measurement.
{"formula": "CaGa2Al2", "space_group": "I4/mmm", "property": "Raman spectrum", "method": {"name": "harmonic modes at Γ, from force constants by perturbation theory in r²SCAN", "program": "The DFT code, with our own scripts for the modes and their symmetries", "known_error": "In our tests on 8 metals, half of 23 measured Raman lines were met within 2.1%, but three were 13 to 15% off."}, "notes": ["The lines' areas aren't calculated.", "The k-points can move a metal's low modes far: in our tests a denser mesh raised one by half in one metal, and made a large imaginary one real in another."], "caution": "Some of these results are doubtful; see the notes after them.", "structure": {"cell": {"a": 4.238, "c": 10.969}, "sites": [["Ca", "2a", 0, 0, 0], ["Ga", "4e", 0, 0, 0.3874], ["Al", "4d", 0, 0.5, 0.25]], "relaxed_in": "r²SCAN", "starting_structure": "a measured one from the Crystallography Open Database"}, "values": {"lines_allowed_by_symmetry": 4, "strongest_line_cm-1": null, "strongest_line_percent_of_area": null, "strongest_line_efficiency_1e-9_per_cm_per_sr": null, "total_efficiency_1e-9_per_cm_per_sr": null, "lines": [{"frequency_cm-1": 46, "symmetry": "Eg", "kinetic_energy_and_motion": "Ga 85%, Al 15%"}, {"frequency_cm-1": 235, "symmetry": "B1g", "kinetic_energy_and_motion": "Al 100%"}, {"frequency_cm-1": 243, "symmetry": "A1g", "kinetic_energy_and_motion": "Ga 100%"}, {"frequency_cm-1": 294, "symmetry": "Eg", "kinetic_energy_and_motion": "Al 85%, Ga 15%"}], "optical_modes_by_where_symmetry_allows_them": {"Raman": "A1g + B1g + 2Eg", "infrared": "2A2u + 2Eu"}}, "ground_state": {"method": "r²SCAN", "program": "dft", "energy_above_hull_meV_per_atom": 0, "magnetic_order": "none"}, "notes_on_the_results": {"notes": ["In r²SCAN the crystal has no gap, so any laser would be in resonance.", "A separate calculation of its harmonic spectrum, by frozen waves, found no imaginary mode at its own wavevectors."]}, "run_times": {"this_property": ["r²SCAN DFPT Γ-point phonons with their ground state (5 atoms, 864 k-points): 60 s on 16 vCPUs (AMD EPYC)."]}}